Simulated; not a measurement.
{"formula": "SrLa2Zn9", "space_group": "R-3m", "property": "plasma frequency and Fermi velocity", "method": {"name": "r²SCAN", "program": "The DFT code and BoltzTraP2 26.3.1", "known_error": "In our tests on 28 metals, its plasma frequencies missed the measured ones by 13% in the median and were mostly too high, most of all in the magnets Fe and FeSn, at 1.7 and 2.6 times the measured."}, "notes": ["BoltzTraP2 interpolated the bands from 663 irreducible k-points. The sums over the Fermi surface are at 300 K, without spin–orbit coupling. The plasma frequency is Drude's, unscreened. All electrons are taken to have one mean free path λ, which isn't calculated. Correlations that make electrons heavier are left out."], "values": {"plasma_frequency_eV": 4.3, "rms_fermi_velocity_1e5_m_per_s": 5.29, "resistivity_times_mean_free_path_1e-16_ohm_m2": 14.7, "lowest_plasma_frequency_eV": 4.24, "highest_plasma_frequency_eV": 4.41, "resistivity_times_mean_free_path_along_best_axis_1e-16_ohm_m2": 13.9, "resistivity_times_mean_free_path_along_worst_axis_1e-16_ohm_m2": 15.1}, "structure": {"cell": {"a": 5.577, "c": 26.286}, "sites": [["Sr", "3a", 0, 0, 0], ["La", "6c", 0, 0, 0.1456], ["Zn", "3b", 0, 0, 0.5], ["Zn", "6c", 0, 0, 0.3349], ["Zn", "18h", 0.1658, 0.8342, 0.2533]], "relaxed_in": "r²SCAN", "starting_structure": "a calculated one from the Alexandria database"}, "ground_state": {"method": "r²SCAN", "program": "dft", "energy_above_hull_meV_per_atom": 65, "magnetic_order": "none"}, "notes_on_the_results": {"notes": ["The plasma frequency is 4.24 eV in the ab plane and 4.41 along c, with a root mean square of 4.30. On their own k-mesh, these sums have 0.50 states per eV and atom at the Fermi level.", "The resistivity times λ is 15.1 × 10⁻¹⁶ Ω m² in the ab plane and 13.9 along c, with a harmonic mean of 14.7."]}, "run_times": {"this_property": ["r²SCAN single point with band energies (12 atoms, 196 k-points, bands at 42 k-points): 19 s on 4 vCPUs (AMD EPYC).", "r²SCAN single point with band energies, 6 runs (12 atoms, 196 k-points): from 16 s (bands at 98 k-points) to 51 s (bands at 320 k-points) on 16 vCPUs (AMD EPYC), summing to 2.8 min.", "BoltzTraP2, band interpolation and Boltzmann transport, 4 runs (12 atoms, 7 bands): from 4 s (42 irreducible k-points) to 7 s (663 irreducible k-points) on 4 vCPUs (Intel Xeon), summing to 21 s.", "Together these used 48 vCPU-minutes."]}}